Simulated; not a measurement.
{"material": "amorphous SiO₂/largely crystalline HfO₂ with an oxide layer of 75% Sr and 25% B", "family": "dipole layers between amorphous silica and largely crystalline hafnia", "design": {"dopant": "B", "codopant": "Sr", "share": 75}, "added_cations_1e14_per_cm2": {"B": 1.81, "Sr": 5.44}, "method": "Learned potentials made this structure. NEP89 quenched the two films, and PET-MAD relaxed them, and then, with every mass set to 25 u, melted the middle of the stack at 5000 K, held it at 3200 K for 4.5 ps, cooled it to 1400 K in 9 ps and then to 100 K, and relaxed it. r²SCAN at 500 eV (PAW, Γ point, dipole correction) then relaxed it for up to 12 steps, towards 0.12 eV/Å. Atoms tagged 0 stayed where the potentials put them, and those tagged 2 moved as one body. The undoped stacks' and crystalline oxides' values were calculated beforehand in the DFT code, with the same PAW files. A threshold shift is the vacuum step of a blank, which is the same stack with a layer of HfO₂, less this stack's.", "check_against_measurements": "This method missed its check: for six elements, differences between mean shifts were 0.32 V off, where 0.25 was allowed and predicting no change gives 0.44. That supports a large change's direction, and not its size. The other quantities are unchecked. No measured shift was compared for B. Measured with Sr alone, in other stacks: the most negative of five caps of unknown dose (Kirsch et al., Applied Physics Letters, 2008), whose shifts were 0.25 to 0.6 V in size (Sivasubramani et al., VLSI Symposium 2007).", "limits": "There is no silicon channel, gate metal or fixed charge, and the layer was put at the interface by hand. The potentials have no explicit long-range electrostatics. PET-MAD's energies favour large dipoles more than r²SCAN's do, so it probably exaggerates differences between layers. The slab's free faces can set its gap. The melt's height is fixed by an assumed volume for each oxide, which the added thickness mostly repeats.", "note": "This is one small glass. Its step scatters from glass to glass by 0.6 to 1.2 V, depending on the layer, so only the mean of many is a prediction. A state's shares are as the DFT code divides it among the atoms, and another division would give other shares.", "zero_of_the_shifts": "The blank only adds HfO₂ to HfO₂, which should shift nothing, yet its vacuum step lies 0.26 ± 0.05 V from that of the stack with no layer, for an unknown cause. So the zero of these shifts is unsure by about that much, and those from the blank were mostly more negative than the measured ones.", "threshold_shift_of_all_cells_V": {"mean": -0.932, "standard_error": 0.089, "cells": 127, "mean_from_the_stack_with_no_layer": -0.661}, "r2SCAN": {"vacuum_step_hafnia_less_silica_eV": -0.828, "slab_gap_eV": 4.047, "highest_filled_state_shares": {"O": 0.95, "Si": 0.02, "Hf": 0.01, "Sr": 0.02, "B": 0.0}, "lowest_empty_state_shares": {"O": 0.41, "Si": 0.0, "Hf": 0.59, "Sr": 0.0, "B": 0.0}, "threshold_shift_V": -0.088, "largest_force_left_eV_per_angstrom": 0.481, "dopants": {"B": {"effective_coordination_number": 2.92, "oxygen_bond_angstrom": 1.38, "share_of_its_oxygens_on_Si": 0.33, "share_of_its_oxygens_on_Hf": 0.5}, "Sr": {"effective_coordination_number": 5.02, "oxygen_bond_angstrom": 2.497, "share_of_its_oxygens_on_Si": 0.58, "share_of_its_oxygens_on_Hf": 0.54}}, "Si_O_Si_bridges": 40, "oxygens_on_one_Si": 16, "O_O_bonds": 0}, "structure_from_the_learned_potentials": {"cell_angstrom": [10.5, 10.5, 30.0], "elements": "O O O O O O O O O O Si O O Si O Si O Si Si Si O O Si O Si Si O O O O O O O O O Si Si Si Si O O O O Si Si Si Si O O O O O O Si O Si Si Si O Si Si O O O Si O O O O O O O O O Hf O O Hf O O O O Hf Hf O Hf Hf O O O O O O O Hf Hf Hf O O O Hf O O O O Hf O O O O O Hf Hf O O O O Hf O O O Hf Hf O O Hf Hf O O O Hf O Hf O O Hf Hf O Hf O Hf O O O Sr O O Sr B B Sr Sr O Sr O O O O O Sr O", "tags": "11111101011001100110110011000111111010000000110010101101010001010100000021221212222211112112111112211221111222121222221121212211222221111121221111111111111111111", "positions_angstrom": [[1.865, 8.392, 13.798], [4.927, 8.187, 13.883], [0.571, 0.089, 11.217], [2.733, 2.152, 14.608], [10.058, 3.893, 10.873], [9.983, 0.52, 17.217], [4.453, 9.65, 7.254], [2.877, 1.692, 17.112], [8.537, 1.467, 6.806], [9.068, 6.139, 11.891], [3.229, 5.266, 12.066], [7.376, 3.233, 5.492], [0.946, 4.693, 7.494], [7.85, 7.155, 16.122], [5.97, 10.468, 11.003], [6.876, 3.673, 9.416], [5.668, 2.308, 7.018], [7.396, 10.2, 11.818], [1.163, 3.614, 10.841], [7.638, 4.477, 6.534], [7.56, 4.659, 10.467], [6.957, 2.128, 9.906], [7.037, 1.801, 6.278], [3.736, 7.984, 9.313], [3.01, 2.401, 12.98], [10.028, 10.164, 10.095], [4.227, 7.091, 6.906], [0.634, 2.072, 7.086], [2.06, 8.692, 7.388], [6.712, 8.359, 16.009], [3.741, 3.879, 12.784], [4.244, 5.718, 10.892], [8.571, 9.841, 10.748], [10.329, 0.649, 14.715], [8.233, 4.199, 13.525], [10.15, 5.696, 7.518], [8.15, 5.766, 13.296], [1.544, 3.213, 7.824], [5.978, 0.838, 9.665], [6.539, 0.26, 5.901], [0.088, 8.867, 9.22], [5.784, 6.479, 8.883], [7.687, 3.846, 8.032], [4.573, 2.698, 8.143], [6.03, 7.797, 12.783], [4.815, 6.989, 10.087], [0.469, 8.68, 7.638], [9.09, 5.178, 6.393], [5.34, 7.918, 11.287], [5.279, 3.87, 9.058], [7.207, 8.893, 12.754], [10.352, 9.984, 6.862], [1.889, 5.006, 11.168], [3.666, 1.263, 15.755], [9.738, 0.863, 8.993], [9.446, 1.286, 15.896], [5.798, 6.813, 7.276], [9.097, 5.211, 10.546], [4.536, 1.378, 9.099], [9.944, 0.983, 7.392], [3.575, 8.362, 7.724], [6.618, 6.297, 12.947], [6.461, 5.6, 6.447], [3.812, 1.173, 12.451], [6.073, 9.755, 7.117], [8.485, 6.664, 14.664], [9.519, 5.755, 9.011], [6.605, 8.215, 6.965], [3.15, 3.108, 7.483], [6.627, 10.364, 8.533], [1.504, 2.949, 9.411], [10.481, 7.232, 7.121], [4.701, 1.374, 22.69], [9.728, 8.02, 20.082], [1.198, 8.095, 24.08], [1.196, 9.349, 22.497], [6.468, 2.951, 19.885], [6.447, 5.511, 22.979], [1.573, 2.666, 12.131], [1.201, 6.624, 22.692], [6.447, 4.136, 24.45], [8.194, 9.351, 22.497], [9.948, 5.513, 22.98], [4.7, 2.844, 24.081], [10.15, 5.29, 20.65], [1.193, 3.908, 20.34], [9.962, 1.194, 19.155], [2.946, 5.3, 20.846], [8.198, 6.627, 22.689], [1.52, 5.168, 18.714], [3.189, 2.761, 20.248], [1.201, 4.098, 22.5], [1.204, 10.385, 18.946], [6.389, 10.405, 20.956], [3.0, 6.548, 19.098], [1.116, 8.983, 20.339], [4.672, 8.355, 15.895], [2.95, 1.696, 24.507], [2.948, 4.137, 24.458], [6.352, 5.351, 20.855], [8.204, 3.993, 20.277], [9.943, 1.698, 24.507], [2.95, 6.948, 24.508], [4.465, 7.546, 17.91], [6.45, 8.125, 19.759], [6.264, 6.369, 18.722], [4.534, 0.14, 18.794], [6.448, 9.388, 24.455], [8.198, 1.379, 22.681], [4.698, 6.626, 22.688], [2.946, 0.015, 20.868], [9.946, 0.262, 22.98], [2.789, 1.162, 19.09], [6.447, 6.945, 24.506], [9.948, 6.947, 24.506], [4.704, 9.35, 22.495], [4.695, 4.099, 22.499], [2.948, 0.262, 22.98], [3.097, 8.03, 20.43], [9.815, 2.75, 20.59], [1.197, 1.374, 22.697], [4.744, 9.39, 20.323], [4.7, 8.095, 24.079], [10.011, 10.441, 20.867], [2.948, 9.388, 24.448], [8.198, 2.846, 24.076], [4.824, 3.951, 20.445], [1.104, 2.499, 18.838], [8.198, 4.103, 22.494], [6.453, 1.694, 24.504], [8.197, 8.096, 24.081], [9.946, 4.139, 24.451], [6.45, 0.259, 22.979], [1.292, 7.665, 18.638], [3.032, 7.166, 15.473], [10.059, 6.422, 18.682], [8.102, 9.294, 20.382], [8.145, 5.68, 19.143], [1.198, 2.847, 24.084], [5.123, 1.866, 15.781], [2.949, 5.509, 22.984], [9.943, 9.389, 24.452], [8.723, 2.984, 18.262], [2.944, 6.341, 13.202], [2.755, 9.625, 11.884], [6.887, 6.038, 16.862], [8.194, 0.176, 19.047], [6.515, 2.558, 13.984], [9.448, 3.611, 17.258], [2.603, 7.338, 14.146], [1.688, 3.757, 16.639], [6.565, 1.425, 17.76], [3.644, 10.106, 15.73], [9.826, 1.83, 12.749], [9.935, 4.86, 17.331], [4.625, 5.134, 18.804], [9.138, 7.505, 17.108], [7.876, 1.44, 15.713], [7.684, 1.007, 12.65], [0.832, 9.238, 15.975], [9.953, 2.888, 16.17]]}, "structure_after_r2SCAN": {"cell_angstrom": [10.5, 10.5, 30.0], "elements": "O O O O O O O O O O Si O O Si O Si O Si Si Si O O Si O Si Si O O O O O O O O O Si Si Si Si O O O O Si Si Si Si O O O O O O Si O Si Si Si O Si Si O O O Si O O O O O O O O O Hf O O Hf O O O O Hf Hf O Hf Hf O O O O O O O Hf Hf Hf O O O Hf O O O O Hf O O O O O Hf Hf O O O O Hf O O O Hf Hf O O Hf Hf O O O Hf O Hf O O Hf Hf O Hf O Hf O O O Sr O O Sr B B Sr Sr O Sr O O O O O Sr O", "tags": "11111101011001100110110011000111111010000000110010101101010001010100000021221212222211112112111112211221111222121222221121212211222221111121221111111111111111111", "positions_angstrom": [[2.025, 7.873, 13.771], [4.984, 8.072, 13.794], [0.375, 0.082, 11.247], [3.048, 2.098, 14.296], [10.109, 3.956, 10.857], [10.177, 0.407, 16.747], [4.453, 9.65, 7.254], [3.519, 1.916, 16.73], [8.537, 1.467, 6.806], [9.142, 6.28, 11.737], [3.371, 5.095, 12.048], [7.376, 3.233, 5.492], [0.946, 4.693, 7.494], [8.057, 7.333, 15.838], [5.961, 10.486, 11.002], [6.876, 3.673, 9.416], [5.668, 2.308, 7.018], [7.415, 10.185, 11.728], [1.205, 3.671, 10.813], [7.638, 4.477, 6.534], [7.586, 4.633, 10.481], [6.96, 2.131, 9.884], [7.037, 1.801, 6.278], [3.736, 7.984, 9.313], [3.095, 2.207, 12.649], [9.928, 10.132, 10.066], [4.227, 7.091, 6.906], [0.634, 2.072, 7.086], [2.06, 8.692, 7.388], [6.936, 8.57, 15.821], [3.976, 3.593, 12.323], [4.293, 5.849, 10.988], [8.467, 9.674, 10.591], [10.821, 0.547, 14.305], [8.469, 4.34, 13.408], [10.15, 5.696, 7.518], [8.318, 5.897, 13.164], [1.544, 3.213, 7.824], [5.978, 0.838, 9.665], [6.539, 0.26, 5.901], [0.088, 8.867, 9.22], [5.784, 6.479, 8.883], [7.687, 3.846, 8.032], [4.573, 2.698, 8.143], [6.133, 7.813, 12.702], [4.861, 7.045, 10.083], [0.469, 8.68, 7.638], [9.09, 5.178, 6.393], [5.554, 7.958, 11.179], [5.279, 3.87, 9.058], [7.244, 8.974, 12.788], [10.352, 9.984, 6.862], [1.981, 5.03, 11.175], [3.976, 1.169, 15.371], [9.738, 0.863, 8.993], [9.907, 1.251, 15.42], [5.798, 6.813, 7.276], [9.112, 5.23, 10.511], [4.536, 1.378, 9.099], [9.944, 0.983, 7.392], [3.575, 8.362, 7.724], [6.745, 6.321, 12.878], [6.461, 5.6, 6.447], [3.567, 0.858, 12.053], [6.073, 9.755, 7.117], [8.725, 6.914, 14.39], [9.519, 5.755, 9.011], [6.605, 8.215, 6.965], [3.15, 3.108, 7.483], [6.627, 10.364, 8.533], [1.504, 2.949, 9.411], [10.481, 7.232, 7.121], [5.025, 1.259, 22.118], [10.076, 7.927, 19.612], [1.523, 7.98, 23.508], [1.52, 9.234, 21.925], [6.772, 2.849, 19.268], [6.772, 5.396, 22.407], [1.608, 2.696, 12.065], [1.525, 6.509, 22.12], [6.771, 4.021, 23.878], [8.519, 9.236, 21.925], [10.273, 5.397, 22.408], [5.025, 2.729, 23.509], [10.454, 5.176, 20.104], [1.524, 3.784, 19.794], [10.311, 1.11, 18.643], [3.266, 5.179, 20.293], [8.522, 6.512, 22.118], [1.806, 5.076, 18.208], [3.5, 2.639, 19.759], [1.526, 3.983, 21.928], [1.561, 10.285, 18.337], [6.676, 10.285, 20.378], [3.281, 6.459, 18.618], [1.456, 8.908, 19.793], [4.885, 8.42, 15.766], [3.275, 1.581, 23.935], [3.272, 4.022, 23.886], [6.658, 5.219, 20.289], [8.52, 3.852, 19.71], [10.268, 1.582, 23.935], [3.275, 6.832, 23.936], [4.832, 7.656, 17.771], [6.868, 7.986, 19.333], [6.582, 6.269, 18.332], [4.87, -0.02, 18.186], [6.772, 9.272, 23.883], [8.523, 1.264, 22.109], [5.023, 6.511, 22.116], [3.285, -0.099, 20.284], [10.27, 0.146, 22.408], [3.146, 1.066, 18.551], [6.772, 6.83, 23.934], [10.273, 6.832, 23.934], [5.029, 9.235, 21.923], [5.02, 3.984, 21.927], [3.272, 0.146, 22.408], [3.341, 7.905, 19.98], [10.147, 2.649, 20.065], [1.522, 1.259, 22.125], [5.074, 9.212, 19.707], [5.024, 7.98, 23.507], [10.378, 10.358, 20.31], [3.273, 9.273, 23.876], [8.523, 2.73, 23.504], [5.126, 3.824, 19.866], [1.459, 2.376, 18.31], [8.523, 3.988, 21.922], [6.777, 1.579, 23.932], [8.522, 7.981, 23.509], [10.271, 4.024, 23.879], [6.775, 0.144, 22.407], [1.591, 7.584, 18.104], [3.361, 6.984, 15.554], [10.363, 6.322, 18.232], [8.44, 9.214, 19.848], [8.46, 5.54, 18.602], [1.523, 2.732, 23.512], [5.509, 1.394, 15.141], [3.274, 5.394, 22.412], [10.268, 9.274, 23.88], [9.132, 2.949, 17.717], [3.162, 5.75, 13.506], [2.325, 9.4, 11.911], [7.076, 6.149, 16.41], [8.511, 0.155, 18.583], [6.694, 2.714, 13.608], [9.877, 3.582, 16.726], [2.854, 6.948, 14.24], [2.161, 3.886, 16.064], [6.983, 1.24, 17.125], [3.654, 10.057, 15.509], [9.849, 1.977, 12.649], [10.254, 4.871, 16.732], [4.906, 5.067, 18.259], [9.346, 7.582, 16.832], [8.384, 1.584, 15.078], [7.802, 1.064, 12.374], [1.031, 9.056, 15.81], [10.507, 2.809, 15.73]]}, "run_times": ["melt and quench of 2 cells with the learned potential PET-MAD, 64 runs (161 atoms): 2,542 to 6,473 s each on 4 vCPUs (AMD EPYC, Intel Xeon).", "r²SCAN relaxation, 127 runs (161 atoms): 115 to 875 s each on 16 vCPUs (AMD EPYC, Intel Xeon).", "HSE06 single point, 4 runs (161 atoms): 391 to 465 s each on 16 vCPUs (AMD EPYC)."]}